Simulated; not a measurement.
{"formula": "Pd5Bi4", "space_group": "I4/m", "property": "orbital make-up of the electronic states", "method": {"name": "r²SCAN, with Löwdin's projections of the states", "program": "our DFT code", "known_error": "In our tests on 61 crystals, our DFT code and VASP agreed within 0.05 eV on a centre and 1 point on a share nine times in ten, but another choice of orbitals often changes a share by 10 to 60% of itself, and typically moves a centre by 0.1 eV, or by 0.3 for an early metal's d and 0.7 for a metal's p."}, "notes": ["Our DFT code projects the states on free atoms' orbitals, made orthogonal by Löwdin's method, and our own script averages over energy, so counts and shares are approximate.", "A shell's centre is the mean energy of the middle 80% of its filled states, over all its element's atoms, and its marks are the means around their 10% and 90% points. Its count includes its share of the bonds, so a formally empty shell has one too.", "Energies are from the Fermi level, and states are counted down to −12 eV, or −17 for Bi 6s and Bi 6p. A shell may have gaps between its marks, so its centre is a mean and needn't be a level. Weight in a distant band can pull a mark far out, and the centre too.", "Densities of states are of both spins, and are converged to about 5%, except beside narrow peaks and in dips. Those at the Fermi level are averaged over about 0.1 eV, so beside a steep edge they take in its tail.", "The rest of the states lies in shells that aren't named, such as most elements' outer s, or in no orbital, as between the atoms. Most metals' empty p shells aren't projected on, so their neighbours' counts and shares take in part of that weight.", "These states are calculated without spin–orbit coupling, which would split Bi 6p."], "values": {"filled_shells": {"Pd 4d": {"electrons_per_atom": 9.3, "centre_eV": -2.97, "lower_mark_eV": -4.6, "upper_mark_eV": -1.3}, "Bi 6s": {"electrons_per_atom": 1.8, "centre_eV": -10.99, "lower_mark_eV": -12.0, "upper_mark_eV": -5.0}, "Bi 6p": {"electrons_per_atom": 3.1, "centre_eV": -3.09, "lower_mark_eV": -5.2, "upper_mark_eV": -0.5}}, "states_at_the_fermi_level_per_eV_per_atom": 0.51, "mean_states_per_eV_per_atom_in_ranges_from_the_fermi_level": {"−1.5 to 0 eV": 0.72, "−0.3 to 0 eV": 0.6, "0 to 0.3 eV": 0.42, "0 to 1.5 eV": 0.44}, "shares_at_the_fermi_level_percent": {"Bi 6p": 52, "Pd 4d": 37, "Bi 6s": 4, "the rest": 7}, "states_at_the_fermi_level_per_eV_per_atom_of_its_element": {"Pd 4d": 0.34, "Bi 6s": 0.048, "Bi 6p": 0.6}}, "structure": {"cell": {"a": 10.118, "c": 4.046}, "sites": [["Pd", "2a", 0, 0, 0], ["Pd", "8h", 0.3184, 0.4171, 0], ["Bi", "8h", 0.0912, 0.268, 0]], "relaxed_in": "r²SCAN", "starting_structure": "a calculated one from the Alexandria database"}, "ground_state": {"method": "r²SCAN", "program": "our DFT code", "energy_above_hull_meV_per_atom": 71, "magnetic_order": "none"}, "notes_on_the_results": {"notes": ["Within 1.5 eV of the Fermi level the density of states, per eV and atom and averaged over about 0.1 eV, is highest (1.24) at the lower end of that range. Within 1.5 eV of the Fermi level it is lowest (0.35) at +0.80 eV."]}, "run_times": {"this_property": ["Our DFT code, r²SCAN single point with density of states (9 atoms, 10×10×10 k-mesh, 18×18×18 k-mesh for the density of states): 75 s on 16 vCPUs (AMD EPYC)."]}}